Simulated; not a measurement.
{"property": "adsorption energy", "adsorbate": "BuPO3H2", "adsorbate_name": "butylphosphonic acid", "adsorbate_formula": "C4H11O3P", "surface": "Ru(0001), with a full layer of H in fcc hollows", "series": ["Adsorption of butyl compounds, BuX, on Ru(0001), with a full layer of H in fcc hollows, changing the head group X", "Adsorption of BuPO3H2 on Ru(0001), changing how the surface is ended"], "definition": "The energy of the slab with one adsorbate, less those of the relaxed clean slab and the free adsorbate, so that a negative one means binding. It has no zero-point, thermal or spin–orbit term.", "method": "Plane-wave PAW DFT, with a dipole correction and Gaussian smearing of 0.2 eV, extrapolated to none. r²SCAN+rVV10 relaxed the slabs at a cutoff of 570 eV with a shifted 2×2 mesh, and their energies are single points with a shifted 3×3 mesh. rev-vdW-DF2 and vdW-DF2 each relaxed the lowest structure and its references again, with no search of its own (so a looser form may be lower in it) and with the slab scaled to its own lattice, at 510 eV (570 for vdW-DF2). The free adsorbate is in a box, at Γ with 0.01 eV of smearing, relaxed from a conformer that the learned potential OrbMol chose. The DFT code's cutoffs are the middle of a smooth edge, and its single points have its search for lower electronic states. The slab's runs have no spin.", "slab": "The slab was cut from the bulk crystal, with 4 atomic layers. The lowest 2 are held at the bulk's places. Its pattern was then repeated in a wider cell. Its cell has 100 Ru and 25 H, and one adsorbate on one side, which is 0.63 per nm².", "search": "The learned potential PET-MAD with D3 and another learned potential proposed poses from 240 starts and 48 further moves. DFT took a few steps in 10 trials, and went on to relax 4. The search was for the whole molecule, and didn't look for its reactions, whose products may lie much lower. Starts were put in contact, so a barrier may lie between the gas and a structure here.", "known_errors": "This sort of face wasn't checked against measurements. On others r²SCAN+rVV10 mostly bound small adsorbates too strongly, with mean errors of 23% for atoms, radicals and CO on bare metals, 31% for other molecules there and 41% on bare conducting compounds. Against the RPA on its own structures, on Cu, Ru, Mo and TiN, r²SCAN+rVV10 bound molecules more strongly by 0.42 eV on average (44%, in 38 cases), and atoms and radicals by 0.45 eV (12%, in 17). rev-vdW-DF2 did so by 21% and 13%. In 70 random cases, two searches that were at least as thorough as this one differed by over 0.05 eV in five (by up to 1.2 eV, or about 50%), and in a sixth only one of them found a minimum with the molecule whole. So a lower structure is missed in a few per cent or more. In 25 cases, 1.3 to 2 times the area moved the energy by 0.02 eV on average (1%), and 0.19 at most. On ten metallic faces two more held layers moved CO's and O's energies by 0.06 eV on average (2%), and by 0.13 at most.", "adsorption_energy_eV": {"r²SCAN+rVV10": -0.83, "rev-vdW-DF2": -0.67, "vdW-DF2": -0.63}, "agreement": "The 3 functionals agree on the sign. They span 0.20 eV, or 24% of r²SCAN+rVV10's value.", "log10_of_the_desorption_rate_per_s": {"about": "Only an estimate, which takes the binding energy for the barrier. Its prefactor of 1e16 per second is assumed, and could be off by two or three powers of ten. Each 0.1 eV of error in the energy is about another, and r²SCAN+rVV10 mostly binds too strongly, so the true rate is probably higher, and may lie outside the range. A reaction may come first.", "150 °C": {"r²SCAN+rVV10": 6, "range_over_the_functionals": [6, 8]}, "300 °C": {"r²SCAN+rVV10": 9, "range_over_the_functionals": [9, 10]}}, "in_r²SCAN+rVV10": {"geometry": {"about": "A bond here is a distance within 0.4 Å of the sum of two covalent radii, or 0.3 Å with H, and a partial one within about 0.7 Å.", "binding": "Its O is near enough to the surface's Ru for a long or partial bond.", "bonds_to_the_surface": {"adsorbate O (which had bonds to 1 P) to surface Ru (which had 3 H among its neighbours)": {"ang": [2.77], "bond_index_ICOBI": [0.06]}}, "height_of_its_lowest_O_over_the_outermost_Ru_ang": 2.8, "its_most_changed_bonds_free_and_adsorbed_ang": {"P–O": [[1.604, 1.59], [1.468, 1.48], [1.601, 1.592]]}, "largest_move_in_the_slab_but_for_H_ang": {"Ru": 0.03}, "shortest_distance_to_its_periodic_images_ang": 6.01}, "parts_of_the_energy_eV": {"straining_the_slab": 0.06, "straining_the_adsorbate": 0.04, "between_its_periodic_images_without_the_slab": 0.0, "joining_the_two_in_those_shapes": -0.93}, "rVV10's_term_within_the_whole_eV": -0.57, "bader_charges_e": {"net_on_the_adsorbate's_atoms": -0.02, "at_its_closest_bonds_before_and_after": {"adsorbate O (which had bonds to 1 P)": [-1.54, -1.52], "surface Ru (which had 3 H among its neighbours)": [0.21, 0.29]}}, "dipole_of_the_free_adsorbate_debye": 1.45, "work_function_clean_and_covered_eV": [5.08, 4.71], "d_band_centre_of_the_clean_site_from_the_fermi_level_eV": {"Ru": -1.81}, "other_relaxed_structures": [{"binding": "1 of its O is bonded to 1 Ru of the surface.", "closest_bonds": ["adsorbate O (which had bonds to 1 P) to surface Ru (which had 3 H among its neighbours), 2.45 Å"], "energy_from_the_same_zero_eV": -0.72}], "structure": {"about": "In Å, from the slab's nearest atom, with z along the outward normal.", "cell_ang": [[13.485, 0.0, 0.0], [-6.743, 11.678, 0.0], [0.0, 0.0, 31.0]], "adsorbate": ["C -3.35 -5.83 3.03", "C -3.51 -4.31 2.98", "C -2.17 -3.59 3.01", "C -2.34 -2.07 2.94", "P -0.79 -1.19 2.82", "O 0.15 -1.69 1.79", "O -1.14 0.35 2.68", "O -0.22 -1.29 4.30", "H -2.72 -6.18 2.20", "H -2.86 -6.15 3.95", "H -4.31 -6.34 2.95", "H -4.13 -3.98 3.82", "H -4.04 -4.03 2.07", "H -1.62 -3.86 3.92", "H -1.55 -3.92 2.17", "H -2.91 -1.79 2.05", "H -2.88 -1.68 3.81", "H -1.14 0.65 1.76", "H 0.72 -1.10 4.35"], "nearest_atoms_of_the_slab": ["H 0.00 0.00 0.00", "H -1.34 2.21 0.02", "H 1.46 -2.50 0.01", "H -4.04 -2.44 0.01", "H -2.66 -0.11 0.02", "H -1.42 -2.49 0.00", "H -5.39 -4.79 0.02", "H -2.69 -4.79 0.01", "H -4.04 -7.12 0.02", "H -1.33 -7.12 0.02", "Ru 0.02 -1.67 -0.98", "Ru -1.34 0.67 -1.01", "H 0.01 -4.76 0.03", "Ru -2.69 -1.67 -1.02", "Ru -4.04 -4.00 -1.02", "Ru -1.34 -4.01 -1.01", "Ru -2.68 -6.34 -1.02", "H 1.37 2.23 0.02", "H 2.69 -0.12 0.03", "H -5.38 -0.11 0.02", "H -4.04 2.23 0.02", "H -6.73 -2.44 0.02", "Ru 1.37 0.67 -1.02", "Ru 2.71 -1.67 -1.01", "Ru 0.01 3.01 -1.02", "Ru 1.36 -4.00 -1.01", "H -6.73 -7.11 0.02"]}}, "as_the_other_functionals_relaxed_it": {"rev-vdW-DF2": {"lattice_longer_by_percent": 0.5, "binding": "No atom of it is within bonding distance of the surface, and it has no ordinary hydrogen bond.", "distance_from_its_O_to_Ru_ang": 2.97}, "vdW-DF2": {"lattice_longer_by_percent": 3.6, "binding": "No atom of it is within bonding distance of the surface, and it has no ordinary hydrogen bond.", "distance_from_its_O_to_Ru_ang": 3.23}}, "orbital_levels_from_the_vacuum_eV": {"about": "An empty level within 1.2 eV of the vacuum is left out.", "r²SCAN+rVV10": {"free_adsorbate": {"highest_filled": -7.17}}}, "runs_below": "They are those on the slab with its adsorbate, and any that ran out of memory. The references' had like inputs, and are left out with their warnings. The first steps were stopped after six on purpose, which the DFT code can call a failure.", "run_times": ["relaxations with a learned potential, and not DFT (144 atoms): 34 s on one shared H100.", "search for poses with the learned potential PET-MAD-S 1.6.0 and D3 (144 atoms): 1,348 s on 16 vCPUs (Intel Xeon).", "run in the DFT code that needed more memory, 10 runs: 139 to 539 s each on 8 vCPUs (AMD EPYC, Intel Xeon).", "r²SCAN+rVV10 first steps from several poses in the DFT code, 3 runs (144 atoms): 1,084 to 2,688 s each on 16 vCPUs (AMD EPYC, Intel Xeon).", "r²SCAN+rVV10 relaxation, 4 runs (144 atoms): 121 to 1,573 s each on 16 vCPUs (AMD EPYC, Intel Xeon).", "r²SCAN+rVV10 single point, 3 runs (144 atoms): 702 to 1,131 s each on 16 vCPUs (AMD EPYC, Intel Xeon).", "rev-vdW-DF2 relaxation (144 atoms): 916 s on 16 vCPUs (AMD EPYC).", "rev-vdW-DF2 single point (144 atoms): 167 s on 32 vCPUs (Intel Xeon).", "vdW-DF2 relaxation (144 atoms): 684 s on 16 vCPUs (Intel Xeon).", "vdW-DF2 single point (144 atoms): 134 s on 32 vCPUs (Intel Xeon)."]}